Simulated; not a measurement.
{"material": "amorphous SiO₂/largely crystalline HfO₂ with an oxide layer of 75% Nd and 25% Sm", "family": "dipole layers between amorphous silica and largely crystalline hafnia", "design": {"dopant": "Sm", "codopant": "Nd", "share": 75}, "added_cations_1e14_per_cm2": {"Nd": 5.44, "Sm": 1.81}, "method": "Learned potentials made this structure. NEP89 quenched the two films, and PET-MAD relaxed them, and then, with every mass set to 25 u, melted the middle of the stack at 5000 K, held it at 3200 K for 4.5 ps, cooled it to 1400 K in 9 ps and then to 100 K, and relaxed it. r²SCAN in our DFT code at 500 eV (PAW, Γ point, dipole correction) then relaxed it for up to 12 steps, towards 0.12 eV/Å. Atoms tagged 0 stayed where the potentials put them, and those tagged 2 moved as one body. The undoped stacks' and crystalline oxides' values were calculated beforehand in our DFT code, with the same PAW files. A threshold shift is the vacuum step of a blank, which is the same stack with a layer of HfO₂, less this stack's. The learned potential is poor for open 4f shells, so it melted La in place of Nd, and only the DFT relaxation tells the two apart. There Nd is trivalent, with its 4f electrons held in the core, so their levels are left out of the gap. The learned potential is poor for open 4f shells, so it melted Y in place of Sm, and only the DFT relaxation tells the two apart. There Sm is trivalent, with its 4f electrons held in the core, so their levels are left out of the gap.", "check_against_measurements": "This method missed its check: for six elements, differences between mean shifts were 0.32 V off, where 0.25 was allowed and predicting no change gives 0.44. That supports a large change's direction, and not its size. The other quantities are unchecked. No measured shift was compared for Nd. No measured shift was compared for Sm.", "limits": "There is no silicon channel, gate metal or fixed charge, and the layer was put at the interface by hand. The potentials have no explicit long-range electrostatics. PET-MAD's energies favour large dipoles more than r²SCAN's do, so it probably exaggerates differences between layers. The slab's free faces can set its gap. The melt's height is fixed by an assumed volume for each oxide, which the added thickness mostly repeats.", "note": "This is one small glass. Its step scatters from glass to glass by 0.6 to 1.2 V, depending on the layer, so only the mean of many is a prediction. A state's shares are as our DFT code divides it among the atoms, and another division would give other shares.", "caution": "Some of these results are doubtful; see the notes after them.", "zero_of_the_shifts": "The blank only adds HfO₂ to HfO₂, which should shift nothing, yet its vacuum step lies 0.26 ± 0.05 V from that of the stack with no layer, for an unknown cause. So the zero of these shifts is unsure by about that much, and those from the blank were mostly more negative than the measured ones.", "threshold_shift_of_all_cells_V": {"mean": -0.48, "standard_error": 0.07, "cells": 128, "mean_from_the_stack_with_no_layer": -0.215}, "r2SCAN": {"vacuum_step_hafnia_less_silica_eV": -0.72, "slab_gap_eV": 4.411, "highest_filled_state_shares": {"Si": 0.0, "O": 0.95, "Hf": 0.03, "Nd": 0.01, "Sm": 0.01}, "lowest_empty_state_shares": {"Si": 0.04, "O": 0.51, "Hf": 0.21, "Nd": 0.22, "Sm": 0.02}, "threshold_shift_V": -1.192, "largest_force_left_eV_per_angstrom": 0.053, "dopants": {"Nd": {"effective_coordination_number": 5.39, "oxygen_bond_angstrom": 2.396, "share_of_its_oxygens_on_Si": 0.57, "share_of_its_oxygens_on_Hf": 0.39}, "Sm": {"effective_coordination_number": 4.74, "oxygen_bond_angstrom": 2.31, "share_of_its_oxygens_on_Si": 0.67, "share_of_its_oxygens_on_Hf": 0.22}}, "Si_O_Si_bridges": 41, "oxygens_on_one_Si": 14, "O_O_bonds": 0}, "structure_from_the_learned_potentials": {"cell_angstrom": [10.5, 10.5, 30.0], "elements": "Si Si O O O O Si Si O Si Si Si O O Si O O O O O Si Si Si O Si Si O O Si Si O Si O O O O O Si Si O O O O O O O O O O O Si O Si O O O Si O O O Si O O O O O O O O Si Si O O O O O O O O Hf Hf O Hf Hf O O Hf O O Hf Hf O O O Hf O O O O O O O Hf O O Hf Hf Hf Hf O O Hf Hf O O O Hf Hf O O O O O O Hf O O Hf Hf O O O O Hf O O Hf O O O Hf O Hf O Nd O Sm O O O Nd O O Sm O Nd Nd O O O Nd Nd O O", "tags": "01010001011101111101010101100000111011110001101110110101101000011001101012222211222222211221121212121111111222211221222111212212121221111122111111111111111111111111", "positions_angstrom": [[0.085, 1.847, 6.565], [0.993, 8.059, 9.531], [5.733, 1.923, 9.227], [1.759, 4.573, 11.48], [9.48, 2.924, 5.933], [9.494, 8.159, 6.505], [8.336, 3.964, 6.56], [2.536, 9.628, 11.675], [6.788, 7.422, 6.275], [3.293, 3.926, 11.632], [6.822, 1.188, 10.143], [5.913, 4.436, 16.919], [6.843, 3.628, 5.986], [2.534, 7.555, 15.024], [5.24, 9.326, 10.699], [4.236, 4.963, 12.362], [5.702, 9.076, 12.188], [0.442, 2.633, 12.668], [8.656, 5.58, 6.456], [7.518, 6.112, 13.252], [0.212, 9.227, 6.856], [0.29, 3.894, 11.637], [4.4, 2.756, 8.832], [9.894, 5.074, 12.364], [8.275, 7.118, 6.937], [8.72, 7.099, 10.046], [1.36, 8.742, 10.965], [4.267, 8.167, 5.493], [3.259, 9.254, 6.244], [3.869, 7.798, 8.612], [1.657, 8.867, 6.132], [5.261, 3.991, 6.247], [7.179, 9.674, 15.569], [8.091, 5.685, 10.626], [1.712, 0.383, 12.24], [4.216, 2.88, 5.622], [1.446, 10.042, 16.337], [2.605, 0.45, 15.733], [8.235, 5.173, 12.155], [3.702, 3.376, 10.152], [1.594, 2.156, 6.016], [10.28, 0.24, 6.369], [2.362, 7.375, 9.04], [4.869, 7.977, 9.864], [3.766, 10.109, 10.755], [8.092, 7.309, 8.557], [8.335, 1.592, 9.692], [7.216, 4.744, 15.968], [6.603, 1.496, 11.723], [3.715, 9.208, 7.814], [7.071, 2.33, 13.049], [8.559, 8.184, 11.201], [5.203, 6.975, 6.172], [7.798, 3.643, 12.391], [8.313, 3.641, 8.141], [3.546, 1.435, 16.595], [1.784, 1.772, 13.042], [0.012, 2.103, 8.166], [10.363, 6.932, 9.798], [4.516, 6.73, 7.612], [3.172, 1.799, 6.293], [5.078, 5.465, 5.547], [3.427, 1.845, 7.904], [5.156, 7.625, 14.431], [10.075, 3.501, 10.257], [3.462, 0.288, 5.736], [4.916, 3.97, 7.859], [5.857, 2.866, 13.991], [6.422, 10.131, 9.918], [9.313, 2.744, 9.034], [3.736, 8.394, 14.357], [0.502, 9.185, 8.474], [2.987, 9.381, 20.87], [4.348, 4.226, 22.694], [1.872, 2.471, 24.452], [4.681, 5.976, 24.506], [9.93, 2.469, 24.506], [1.872, 5.973, 24.452], [5.433, 0.483, 18.605], [9.532, 5.939, 19.231], [3.238, 9.473, 22.979], [7.121, 9.474, 24.45], [5.826, 7.722, 24.08], [0.574, 4.218, 24.081], [4.348, 0.724, 22.695], [1.82, 7.724, 22.493], [0.573, 7.72, 24.08], [0.327, 4.34, 18.614], [0.208, 7.72, 18.916], [0.576, 0.719, 24.081], [8.489, 9.472, 22.978], [0.182, 0.674, 18.838], [8.192, 5.948, 20.838], [9.6, 0.72, 22.694], [4.144, 2.218, 18.714], [7.071, 7.719, 22.493], [3.791, 9.973, 14.988], [1.872, 9.471, 24.452], [9.333, 9.186, 17.182], [7.122, 5.975, 24.453], [8.332, 4.19, 18.886], [2.998, 5.983, 20.786], [6.902, 4.256, 20.323], [5.624, 6.008, 20.648], [8.171, 0.74, 18.861], [1.583, 7.708, 20.422], [1.69, 4.19, 20.265], [3.237, 5.975, 22.979], [5.823, 0.722, 24.081], [4.68, 9.472, 24.505], [7.118, 2.471, 24.45], [4.214, 9.436, 19.264], [9.493, 9.526, 19.219], [9.931, 5.97, 24.503], [1.821, 4.222, 22.496], [5.652, 9.502, 20.673], [8.487, 2.469, 22.98], [8.488, 5.97, 22.978], [4.678, 2.476, 24.507], [8.173, 9.535, 20.848], [2.973, 2.437, 20.706], [0.445, 2.547, 20.481], [9.598, 4.218, 22.695], [8.144, 2.478, 20.802], [3.238, 2.474, 22.978], [7.07, 0.722, 22.494], [0.471, 9.468, 20.683], [5.823, 4.224, 24.082], [9.517, 2.427, 18.963], [7.068, 4.224, 22.496], [8.136, 7.76, 19.041], [1.821, 0.724, 22.494], [9.599, 7.721, 22.691], [6.762, 7.758, 20.466], [9.246, 6.334, 17.215], [5.629, 2.865, 17.249], [6.81, 0.79, 20.305], [2.931, 0.56, 18.944], [4.349, 7.724, 22.692], [9.93, 9.47, 24.505], [1.536, 0.756, 20.395], [0.51, 5.91, 20.649], [4.252, 6.058, 19.153], [5.663, 2.601, 20.077], [7.334, 7.782, 16.874], [9.523, 2.382, 16.884], [9.448, 4.481, 16.197], [3.076, 2.612, 12.6], [2.944, 7.709, 18.804], [3.306, 4.215, 18.834], [0.77, 7.036, 13.309], [4.718, 5.182, 16.143], [7.938, 1.347, 14.009], [5.492, 5.291, 14.094], [3.017, 8.618, 12.857], [5.836, 1.084, 15.696], [7.561, 8.63, 13.259], [9.93, 8.551, 14.347], [1.77, 1.383, 14.614], [5.987, 5.096, 18.425], [9.62, 0.315, 15.633], [0.738, 7.694, 16.579], [5.481, 7.832, 18.674], [0.325, 5.743, 15.066]]}, "structure_after_r2SCAN": {"cell_angstrom": [10.5, 10.5, 30.0], "elements": "Si Si O O O O Si Si O Si Si Si O O Si O O O O O Si Si Si O Si Si O O Si Si O Si O O O O O Si Si O O O O O O O O O O O Si O Si O O O Si O O O Si O O O O O O O O Si Si O O O O O O O O Hf Hf O Hf Hf O O Hf O O Hf Hf O O O Hf O O O O O O O Hf O O Hf Hf Hf Hf O O Hf Hf O O O Hf Hf O O O O O O Hf O O Hf Hf O O O O Hf O O Hf O O O Hf O Hf O Nd O Sm O O O Nd O O Sm O Nd Nd O O O Nd Nd O O", "tags": "01010001011101111101010101100000111011110001101110110101101000011001101012222211222222211221121212121111111222211221222111212212121221111122111111111111111111111111", "positions_angstrom": [[0.085, 1.847, 6.565], [0.984, 8.046, 9.516], [5.733, 1.923, 9.227], [1.706, 4.626, 11.421], [9.48, 2.924, 5.933], [9.494, 8.159, 6.505], [8.336, 3.964, 6.56], [2.531, 9.665, 11.587], [6.788, 7.422, 6.275], [3.239, 3.968, 11.561], [6.845, 1.172, 10.101], [5.963, 4.276, 16.771], [6.843, 3.628, 5.986], [2.535, 7.487, 14.846], [5.241, 9.349, 10.668], [4.193, 5.033, 12.219], [5.698, 9.186, 12.168], [0.416, 2.669, 12.646], [8.656, 5.58, 6.456], [7.527, 6.212, 13.223], [0.212, 9.227, 6.856], [0.256, 3.929, 11.622], [4.4, 2.756, 8.832], [9.856, 5.097, 12.353], [8.275, 7.118, 6.937], [8.726, 7.09, 10.033], [1.336, 8.751, 10.938], [4.267, 8.167, 5.493], [3.259, 9.254, 6.244], [3.869, 7.798, 8.612], [1.657, 8.867, 6.132], [5.261, 3.991, 6.247], [7.249, 9.56, 15.378], [8.064, 5.689, 10.615], [1.721, 0.446, 12.107], [4.216, 2.88, 5.622], [1.408, 9.937, 16.149], [2.568, 0.384, 15.613], [8.205, 5.213, 12.154], [3.643, 3.374, 10.109], [1.594, 2.156, 6.016], [10.28, 0.24, 6.369], [2.362, 7.375, 9.04], [4.865, 7.973, 9.871], [3.762, 10.13, 10.662], [8.092, 7.309, 8.557], [8.353, 1.556, 9.631], [7.193, 4.647, 15.759], [6.692, 1.506, 11.675], [3.715, 9.208, 7.814], [7.051, 2.298, 13.05], [8.582, 8.196, 11.159], [5.203, 6.975, 6.172], [7.66, 3.74, 12.505], [8.313, 3.641, 8.141], [3.52, 1.381, 16.446], [1.765, 1.798, 12.97], [0.012, 2.103, 8.166], [10.37, 6.901, 9.786], [4.516, 6.73, 7.612], [3.172, 1.799, 6.293], [5.078, 5.465, 5.547], [3.427, 1.845, 7.904], [5.156, 7.599, 14.334], [10.022, 3.518, 10.264], [3.462, 0.288, 5.736], [4.916, 3.97, 7.859], [5.756, 2.673, 13.947], [6.428, 10.122, 9.86], [9.313, 2.744, 9.034], [3.738, 8.365, 14.237], [0.502, 9.185, 8.474], [3.03, 9.164, 20.597], [4.369, 4.022, 22.431], [1.893, 2.266, 24.189], [4.702, 5.771, 24.243], [9.952, 2.264, 24.243], [1.893, 5.769, 24.189], [5.47, 0.28, 18.275], [9.575, 5.737, 18.98], [3.259, 9.268, 22.716], [7.142, 9.27, 24.187], [5.847, 7.517, 23.817], [0.595, 4.013, 23.818], [4.369, 0.519, 22.432], [1.841, 7.519, 22.23], [0.594, 7.515, 23.817], [0.396, 4.171, 18.353], [0.268, 7.515, 18.657], [0.598, 0.514, 23.818], [8.51, 9.267, 22.716], [0.215, 0.454, 18.62], [8.213, 5.738, 20.581], [9.622, 0.516, 22.431], [4.158, 2.036, 18.495], [7.092, 7.515, 22.23], [3.798, 9.921, 14.9], [1.893, 9.266, 24.189], [9.335, 8.976, 16.977], [7.143, 5.77, 24.19], [8.403, 3.977, 18.658], [3.024, 5.787, 20.489], [6.946, 4.048, 20.085], [5.619, 5.834, 20.397], [8.208, 0.53, 18.6], [1.646, 7.5, 20.153], [1.721, 4.007, 19.998], [3.258, 5.771, 22.716], [5.844, 0.517, 23.818], [4.701, 9.267, 24.242], [7.139, 2.266, 24.188], [4.258, 9.232, 18.974], [9.536, 9.309, 19.01], [9.952, 5.765, 24.24], [1.842, 4.018, 22.233], [5.68, 9.301, 20.383], [8.508, 2.264, 22.717], [8.509, 5.766, 22.715], [4.699, 2.271, 24.244], [8.197, 9.339, 20.596], [3.007, 2.236, 20.45], [0.491, 2.356, 20.223], [9.619, 4.013, 22.432], [8.178, 2.258, 20.549], [3.259, 2.27, 22.716], [7.091, 0.517, 22.231], [0.511, 9.247, 20.452], [5.844, 4.019, 23.819], [9.556, 2.215, 18.733], [7.089, 4.019, 22.233], [8.195, 7.541, 18.827], [1.842, 0.52, 22.231], [9.62, 7.516, 22.428], [6.775, 7.537, 20.208], [9.267, 6.158, 16.955], [5.689, 2.702, 17.031], [6.844, 0.583, 20.035], [2.977, 0.351, 18.71], [4.37, 7.519, 22.429], [9.952, 9.265, 24.242], [1.572, 0.544, 20.144], [0.529, 5.715, 20.412], [4.293, 5.851, 18.834], [5.71, 2.379, 19.832], [7.41, 7.604, 16.694], [9.597, 2.175, 16.682], [9.531, 4.29, 15.87], [3.034, 2.687, 12.565], [3.004, 7.516, 18.516], [3.345, 4.007, 18.579], [0.849, 7.044, 13.137], [4.72, 5.142, 16.184], [7.995, 1.384, 13.995], [5.448, 5.256, 14.027], [3.023, 8.638, 12.746], [5.801, 0.908, 15.572], [7.56, 8.582, 13.177], [9.977, 8.48, 14.177], [1.749, 1.342, 14.514], [6.103, 4.879, 18.28], [9.578, 0.158, 15.498], [0.699, 7.583, 16.342], [5.562, 7.631, 18.36], [0.454, 5.702, 14.863]]}, "notes_on_the_results": {"known_limit": "Where our DFT code holds a lanthanide's 4f shell in the core, it uses pslibrary's PAW files with an added f projector. That projector was set by agreement with VASP, so a repeat in VASP isn't wholly independent. "}, "run_times": ["melt and quench of 2 cells with the learned potential PET-MAD, 64 runs (164 atoms): 2,916 to 4,838 s each on 4 vCPUs (AMD EPYC, Intel Xeon).", "r²SCAN relaxation in our DFT code, 128 runs (164 atoms): 154 to 1,115 s each on 16 vCPUs (AMD EPYC, Intel Xeon).", "HSE06 single point in our DFT code, 4 runs (164 atoms): 474 to 1,267 s each on 16 vCPUs (AMD EPYC, Intel Xeon)."]}